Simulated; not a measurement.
{"formula": "CaAg2NiF6", "space_group": "Pmmn", "property": "band gap", "method": {"name": "HSE06, without phonons or spin–orbit coupling", "program": "dft", "known_error": "In our tests on 44 magnetic insulators of 3d metals, HSE06 missed the measured gap, mostly an edge of absorption, by 0.7 eV on average, and was usually too wide."}, "notes": ["The least direct gap is taken within one spin.", "HSE06's band edges were sought on its k-mesh, at points where the ground state's bands lie at or near their edges, and where its own levels pointed to a narrower gap. So a place that symmetry doesn't fix is usually taken from those bands, and is only rough.", "Excitations within a partly filled d shell can absorb light far below this gap.", "Coordinates of k are in the reciprocal axes of the conventional cell.", "The remaining notes are on the crystal's structure and ground state.", "r²SCAN+U can choose the wrong magnetic order, or give one to a crystal that really has none."], "caution": "The crystal's structure or ground state is in some doubt; see the notes after the results.", "structure": {"origin_choice": 2, "cell": {"a": 5.736, "b": 8.232, "c": 6.171}, "sites": [["Ag", "4e", 0.25, 0.0461, 0.178], ["Ca", "2a", 0.25, 0.25, 0.696], ["Ni", "2b", 0.25, 0.75, 0.7973], ["F", "4e", 0.25, 0.5096, 0.7922], ["F", "4f", 0.0138, 0.25, 0.4121], ["F", "4f", 0.5168, 0.25, 0.9609]], "relaxed_in": "r²SCAN+U (U = 2.4 eV on Ni)", "starting_structure": "a calculated one from the Alexandria database"}, "values": {"band_gap_eV": 3.57, "gap_type": "between opposite spins", "valence_top_at": "near k = (0.24, 0.02, 0.07)", "conduction_bottom_at": "Γ", "least_direct_gap_eV": 3.59, "least_direct_gap_at": "Γ", "sizes_of_the_largest_moments_within_atomic_spheres_μB": {"Ni": 1.76}}, "ground_state": {"method": "r²SCAN+U", "program": "dft", "energy_above_hull_meV_per_atom": 95, "band_gap_eV": 2.51, "magnetic_order": "ferromagnetic", "kind_of_order_is_decided_in_this_method": false}, "notes_on_the_results": {"notes": ["The valence top is in the minority spin, and the conduction bottom in the other.", "At their nearest, the two edges' k-points lie 0.27 Å⁻¹ apart.", "The remaining notes are on the crystal's structure and ground state.", "The magnetic order is undecided, since the lowest states are too close to rank with confidence."]}, "run_times": {"this_property": ["HSE06 single point with band energies (20 atoms, 24 k-points, bands at 7 k-points, spin-polarised): 50 s on 16 vCPUs (AMD EPYC)."]}}